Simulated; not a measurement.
{"material": "amorphous SiO₂/largely crystalline HfO₂ with an oxide layer of 75% Ce and 25% Nb", "family": "dipole layers between amorphous silica and largely crystalline hafnia", "design": {"dopant": "Nb", "codopant": "Ce", "share": 75}, "added_cations_1e14_per_cm2": {"Ce": 5.44, "Nb": 1.81}, "method": "Learned potentials made this structure. NEP89 quenched the two films, and PET-MAD relaxed them, and then, with every mass set to 25 u, melted the middle of the stack at 5000 K, held it at 3200 K for 4.5 ps, cooled it to 1400 K in 9 ps and then to 100 K, and relaxed it. r²SCAN at 500 eV (PAW, Γ point, dipole correction) then relaxed it for up to 12 steps, towards 0.12 eV/Å. Atoms tagged 0 stayed where the potentials put them, and those tagged 2 moved as one body. The undoped stacks' and crystalline oxides' values were calculated beforehand in the DFT code, with the same PAW files. A threshold shift is the vacuum step of a blank, which is the same stack with a layer of HfO₂, less this stack's.", "check_against_measurements": "This method missed its check: for six elements, differences between mean shifts were 0.32 V off, where 0.25 was allowed and predicting no change gives 0.44. That supports a large change's direction, and not its size. The other quantities are unchecked. No measured shift was compared for Ce. No measured shift was compared for Nb.", "limits": "There is no silicon channel, gate metal or fixed charge, and the layer was put at the interface by hand. The potentials have no explicit long-range electrostatics. PET-MAD's energies favour large dipoles more than r²SCAN's do, so it probably exaggerates differences between layers. The slab's free faces can set its gap. The melt's height is fixed by an assumed volume for each oxide, which the added thickness mostly repeats.", "note": "This is one small glass. Its step scatters from glass to glass by 0.6 to 1.2 V, depending on the layer, so only the mean of many is a prediction. A state's shares are as the DFT code divides it among the atoms, and another division would give other shares.", "zero_of_the_shifts": "The blank only adds HfO₂ to HfO₂, which should shift nothing, yet its vacuum step lies 0.26 ± 0.05 V from that of the stack with no layer, for an unknown cause. So the zero of these shifts is unsure by about that much, and those from the blank were mostly more negative than the measured ones.", "threshold_shift_of_all_cells_V": {"mean": -0.548, "standard_error": 0.058, "cells": 121, "mean_from_the_stack_with_no_layer": -0.285}, "r2SCAN": {"vacuum_step_hafnia_less_silica_eV": -0.755, "slab_gap_eV": 1.444, "highest_filled_state_shares": {"O": 0.93, "Si": 0.0, "Hf": 0.04, "Ce": 0.01, "Nb": 0.01}, "lowest_empty_state_shares": {"O": 0.03, "Si": 0.0, "Hf": 0.0, "Ce": 0.97, "Nb": 0.0}, "threshold_shift_V": -1.086, "largest_force_left_eV_per_angstrom": 0.102, "dopants": {"Ce": {"effective_coordination_number": 4.61, "oxygen_bond_angstrom": 2.206, "share_of_its_oxygens_on_Si": 0.38, "share_of_its_oxygens_on_Hf": 0.58}, "Nb": {"effective_coordination_number": 5.12, "oxygen_bond_angstrom": 1.937, "share_of_its_oxygens_on_Si": 0.36, "share_of_its_oxygens_on_Hf": 0.55}}, "Si_O_Si_bridges": 40, "oxygens_on_one_Si": 17, "O_O_bonds": 0}, "structure_from_the_learned_potentials": {"cell_angstrom": [10.5, 10.5, 30.0], "elements": "O Si O Si O O Si Si O Si O Si O O O O Si O O O O Si Si O O O Si O O O O O Si O O O O Si O O O O Si O O Si Si Si O O O Si O O Si O O O O O O Si Si O O O O O Si Si Si Si O Hf O O Hf O O O Hf Hf O O O Hf O Hf O Hf O O Hf O O O O Hf O O O O O Hf Hf O O Hf Hf O O Hf Hf O Hf O O Hf O O O O O O O O Hf O Hf O Hf O O O O O O Hf O O O Hf Hf Hf O Ce Ce O Ce O O O Ce O O Ce O O O Ce O Nb O O Nb O O O O", "tags": "0011100001111100010101111001100101010111011010111111001101100000000000111122222221121211112122221211111121212222222221211112222111221212111121111111111111111111111111111", "positions_angstrom": [[10.264, 2.8, 5.58], [2.263, 7.018, 7.124], [3.882, 4.228, 17.274], [7.158, 10.475, 12.174], [3.721, 6.514, 10.994], [3.798, 2.827, 8.369], [10.419, 5.594, 7.62], [8.931, 3.667, 6.089], [3.517, 6.931, 6.121], [3.412, 5.061, 11.722], [6.144, 2.881, 9.95], [4.509, 2.664, 9.847], [7.73, 4.161, 11.682], [4.148, 8.917, 10.071], [2.628, 7.058, 8.705], [5.298, 7.05, 7.945], [6.586, 6.3, 8.537], [8.544, 9.668, 12.329], [7.691, 7.498, 8.602], [8.831, 6.441, 10.719], [1.378, 5.684, 6.941], [10.098, 9.98, 12.755], [0.655, 9.174, 19.736], [8.87, 2.516, 9.977], [0.414, 10.464, 11.378], [4.754, 1.205, 6.428], [3.985, 2.627, 6.765], [6.42, 9.918, 10.837], [5.12, 8.658, 15.956], [5.816, 10.239, 8.398], [1.142, 0.468, 6.21], [2.956, 0.548, 18.881], [9.658, 3.0, 8.65], [3.36, 7.766, 14.299], [2.437, 2.69, 6.216], [2.472, 9.348, 16.284], [10.167, 6.987, 8.396], [7.474, 5.738, 11.296], [3.72, 3.754, 10.766], [6.22, 10.036, 13.411], [7.506, 3.908, 5.302], [1.678, 8.329, 10.675], [5.147, 10.177, 9.9], [3.308, 9.922, 7.52], [9.474, 9.567, 15.985], [5.055, 7.336, 6.358], [0.61, 9.449, 10.122], [9.059, 7.454, 9.467], [6.405, 5.772, 10.057], [7.368, 1.582, 11.959], [9.603, 8.865, 9.952], [4.493, 4.711, 14.567], [1.452, 8.335, 6.616], [1.031, 9.946, 8.617], [3.074, 7.704, 10.108], [4.349, 1.072, 10.242], [5.306, 8.948, 6.134], [1.916, 5.254, 12.3], [6.996, 6.418, 12.661], [5.923, 6.235, 5.492], [10.247, 4.506, 8.802], [1.723, 9.815, 7.195], [6.281, 4.722, 6.064], [6.855, 5.044, 7.553], [4.933, 3.802, 6.136], [8.547, 2.899, 7.472], [9.44, 5.187, 6.399], [0.447, 2.175, 8.065], [0.943, 2.064, 6.495], [4.836, 10.209, 7.093], [3.526, 8.191, 15.864], [7.508, 2.759, 10.859], [0.725, 10.121, 18.331], [9.264, 1.149, 15.582], [0.623, 6.421, 24.634], [0.618, 8.863, 24.696], [9.372, 2.475, 24.273], [2.369, 6.47, 22.675], [4.118, 6.42, 24.632], [2.37, 1.223, 22.691], [2.369, 7.716, 24.264], [4.127, 4.114, 19.302], [9.652, 8.526, 19.281], [9.369, 9.195, 22.882], [7.545, 7.939, 20.612], [5.872, 2.475, 24.273], [0.564, 2.534, 20.756], [5.929, 1.524, 20.543], [5.729, 5.625, 18.864], [2.369, 6.814, 20.634], [5.866, 6.474, 22.675], [7.516, 5.413, 16.9], [0.622, 5.058, 23.157], [2.37, 3.941, 22.876], [7.621, 8.863, 24.698], [0.62, 3.62, 24.692], [1.241, 6.83, 15.994], [9.37, 7.719, 24.266], [7.574, 0.096, 21.055], [5.404, 3.421, 14.938], [5.42, 5.939, 15.166], [9.644, 6.032, 14.555], [4.132, 0.098, 21.089], [9.339, 6.886, 20.605], [4.12, 10.31, 23.174], [0.67, 10.459, 20.849], [9.373, 6.471, 22.679], [0.619, 4.148, 19.342], [7.621, 10.311, 23.176], [5.872, 3.946, 22.878], [7.621, 1.178, 24.65], [2.37, 2.473, 24.274], [0.62, 10.31, 23.174], [9.374, 3.941, 22.874], [7.623, 5.057, 23.155], [0.623, 1.176, 24.65], [4.118, 8.861, 24.694], [9.254, 1.525, 20.444], [4.121, 1.175, 24.649], [2.396, 5.633, 18.978], [4.13, 5.357, 20.986], [2.915, 4.924, 14.994], [8.652, 3.104, 15.154], [5.871, 9.199, 22.886], [7.624, 3.62, 24.688], [5.871, 1.227, 22.691], [5.869, 7.717, 24.264], [0.686, 5.347, 21.027], [7.598, 9.457, 19.17], [7.369, 7.445, 15.199], [4.12, 5.057, 23.157], [2.369, 9.196, 22.883], [7.586, 5.44, 20.941], [9.371, 1.222, 22.693], [5.555, 8.124, 18.874], [7.618, 6.423, 24.628], [9.444, 3.051, 18.914], [2.4, 1.588, 20.579], [7.594, 2.672, 20.687], [0.905, 4.381, 17.28], [4.119, 3.618, 24.69], [6.024, 6.96, 17.064], [4.105, 9.401, 19.499], [5.832, 6.791, 20.564], [3.699, 7.008, 16.999], [9.405, 7.669, 16.391], [7.716, 4.29, 18.944], [5.818, 0.162, 19.0], [1.223, 6.71, 13.792], [2.365, 3.077, 19.182], [5.792, 2.896, 18.777], [2.214, 8.512, 19.37], [5.511, 1.867, 16.59], [0.279, 8.609, 13.326], [7.642, 8.088, 17.631], [7.846, 4.899, 14.709], [9.96, 0.702, 13.801], [0.63, 7.899, 20.98], [7.275, 1.0, 16.189], [5.85, 7.955, 13.864], [4.202, 2.622, 20.797], [1.92, 0.447, 17.132], [4.124, 7.904, 20.932], [8.736, 0.521, 18.831], [2.38, 5.354, 16.857], [3.546, 1.314, 16.449], [4.482, 4.922, 12.942], [0.579, 1.485, 16.399], [9.541, 5.691, 19.019]]}, "structure_after_r2SCAN": {"cell_angstrom": [10.5, 10.5, 30.0], "elements": "O Si O Si O O Si Si O Si O Si O O O O Si O O O O Si Si O O O Si O O O O O Si O O O O Si O O O O Si O O Si Si Si O O O Si O O Si O O O O O O Si Si O O O O O Si Si Si Si O Hf O O Hf O O O Hf Hf O O O Hf O Hf O Hf O O Hf O O O O Hf O O O O O Hf Hf O O Hf Hf O O Hf Hf O Hf O O Hf O O O O O O O O Hf O Hf O Hf O O O O O O Hf O O O Hf Hf Hf O Ce Ce O Ce O O O Ce O O Ce O O O Ce O Nb O O Nb O O O O", "tags": "0011100001111100010101111001100101010111011010111111001101100000000000111122222221121211112122221211111121212222222221211112222111221212111121111111111111111111111111111", "positions_angstrom": [[10.264, 2.8, 5.58], [2.263, 7.018, 7.124], [3.995, 4.398, 17.16], [7.177, 10.544, 12.155], [3.74, 6.553, 10.967], [3.798, 2.827, 8.369], [10.419, 5.594, 7.62], [8.931, 3.667, 6.089], [3.517, 6.931, 6.121], [3.443, 5.095, 11.68], [6.16, 2.918, 9.897], [4.527, 2.682, 9.835], [7.738, 4.188, 11.646], [4.134, 8.952, 10.058], [2.628, 7.058, 8.705], [5.298, 7.05, 7.945], [6.586, 6.3, 8.537], [8.572, 9.759, 12.319], [7.691, 7.498, 8.602], [8.854, 6.429, 10.685], [1.378, 5.684, 6.941], [10.129, 10.096, 12.734], [0.747, 9.349, 19.594], [8.874, 2.515, 9.971], [0.441, 10.51, 11.34], [4.754, 1.205, 6.428], [3.985, 2.627, 6.765], [6.413, 9.901, 10.866], [5.201, 8.802, 15.84], [5.816, 10.239, 8.398], [1.142, 0.468, 6.21], [3.039, 0.732, 18.738], [9.658, 3.0, 8.65], [3.451, 7.894, 14.185], [2.437, 2.69, 6.216], [2.555, 9.505, 16.138], [10.167, 6.987, 8.396], [7.488, 5.757, 11.267], [3.746, 3.778, 10.745], [6.259, 10.166, 13.422], [7.506, 3.908, 5.302], [1.673, 8.331, 10.682], [5.158, 10.192, 9.904], [3.308, 9.922, 7.52], [9.496, 9.826, 15.886], [5.055, 7.336, 6.358], [0.61, 9.459, 10.118], [9.063, 7.467, 9.453], [6.393, 5.793, 10.059], [7.343, 1.636, 11.92], [9.603, 8.872, 9.959], [4.569, 4.857, 14.486], [1.452, 8.335, 6.616], [1.031, 9.946, 8.617], [3.074, 7.731, 10.093], [4.387, 1.096, 10.254], [5.306, 8.948, 6.134], [1.95, 5.277, 12.256], [7.062, 6.468, 12.627], [5.923, 6.235, 5.492], [10.247, 4.506, 8.802], [1.723, 9.815, 7.195], [6.281, 4.722, 6.064], [6.855, 5.044, 7.553], [4.933, 3.802, 6.136], [8.547, 2.899, 7.472], [9.44, 5.187, 6.399], [0.447, 2.175, 8.065], [0.943, 2.064, 6.495], [4.836, 10.209, 7.093], [3.601, 8.342, 15.75], [7.507, 2.797, 10.82], [0.819, 10.254, 18.155], [9.374, 1.386, 15.495], [0.715, 6.617, 24.502], [0.71, 9.058, 24.563], [9.464, 2.671, 24.14], [2.461, 6.666, 22.543], [4.21, 6.616, 24.5], [2.462, 1.418, 22.559], [2.461, 7.912, 24.132], [4.213, 4.296, 19.204], [9.75, 8.691, 19.136], [9.461, 9.391, 22.75], [7.641, 8.127, 20.478], [5.964, 2.67, 24.141], [0.659, 2.724, 20.644], [6.015, 1.708, 20.421], [5.823, 5.804, 18.751], [2.458, 7.009, 20.514], [5.958, 6.67, 22.542], [7.542, 5.507, 16.781], [0.714, 5.253, 23.025], [2.462, 4.136, 22.744], [7.712, 9.059, 24.565], [0.712, 3.815, 24.559], [1.364, 7.004, 15.885], [9.462, 7.914, 24.133], [7.665, 0.28, 20.912], [5.49, 3.58, 14.862], [5.488, 6.095, 15.068], [9.761, 6.228, 14.483], [4.221, 0.292, 20.948], [9.434, 7.067, 20.475], [4.212, 10.505, 23.041], [0.759, 10.65, 20.683], [9.464, 6.666, 22.546], [0.695, 4.323, 19.229], [7.713, 10.506, 23.043], [5.963, 4.141, 22.746], [7.713, 1.373, 24.518], [2.462, 2.668, 24.141], [0.712, 10.505, 23.042], [9.466, 4.136, 22.742], [7.715, 5.253, 23.022], [0.715, 1.371, 24.518], [4.21, 9.057, 24.561], [9.353, 1.705, 20.318], [4.213, 1.371, 24.516], [2.498, 5.819, 18.851], [4.219, 5.559, 20.858], [2.992, 5.066, 14.9], [8.827, 3.311, 14.99], [5.963, 9.395, 22.754], [7.716, 3.816, 24.556], [5.962, 1.422, 22.559], [5.961, 7.913, 24.132], [0.781, 5.547, 20.891], [7.693, 9.643, 19.046], [7.469, 7.567, 15.106], [4.212, 5.252, 23.024], [2.461, 9.391, 22.75], [7.674, 5.629, 20.815], [9.463, 1.417, 22.56], [5.641, 8.301, 18.742], [7.71, 6.618, 24.496], [9.543, 3.213, 18.8], [2.489, 1.773, 20.451], [7.682, 2.852, 20.557], [0.98, 4.579, 17.167], [4.211, 3.814, 24.557], [6.114, 7.11, 16.978], [4.192, 9.583, 19.371], [5.925, 6.986, 20.445], [3.781, 7.177, 16.896], [9.513, 7.907, 16.236], [7.798, 4.458, 18.849], [5.907, 0.344, 18.865], [1.298, 6.803, 13.711], [2.454, 3.267, 19.062], [5.87, 3.074, 18.674], [2.307, 8.687, 19.242], [5.578, 2.07, 16.538], [0.3, 8.754, 13.372], [7.743, 8.221, 17.516], [7.914, 5.075, 14.634], [10.008, 0.875, 13.704], [0.717, 8.097, 20.856], [7.408, 1.309, 16.149], [5.905, 8.077, 13.777], [4.29, 2.816, 20.681], [2.011, 0.619, 16.995], [4.218, 8.106, 20.805], [8.856, 0.683, 18.704], [2.48, 5.52, 16.775], [3.632, 1.46, 16.303], [4.556, 5.009, 12.861], [0.694, 1.701, 16.282], [9.618, 5.858, 18.897]]}, "run_times": ["melt and quench of 2 cells with the learned potential PET-MAD, 64 runs (169 atoms): 2,095 to 5,695 s each on 4 vCPUs (AMD EPYC, Intel Xeon).", "r²SCAN relaxation, 127 runs (169 atoms): 546 to 6,864 s each on 16 vCPUs (AMD EPYC, Intel Xeon).", "HSE06 single point, 4 runs (169 atoms): 672 to 1,962 s each on 16 vCPUs (AMD EPYC, Intel Xeon).", "r²SCAN relaxation, with no result as it passed its time limit: 21,604 s on 16 vCPUs (Intel Xeon)."]}